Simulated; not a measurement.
{"formula": "Ba8PtSi2O14", "space_group": "C2/m", "property": "lattice thermal conductivity", "of": {"temperature_K": 300}, "method": {"name": "the phonons' Boltzmann equation with three-phonon, four-phonon and isotope scattering, and wave-like tunnelling between branches, on forces from r²SCAN", "program": "The DFT code, phono3py 4.13 and FourPhonon 1.3, with our own scripts for the force constants", "known_error": "In our tests near 300 K, some in PBEsol, crystals that were too anharmonic for this method or had imaginary modes came out at 0.3 to 4 times the measured value."}, "notes": ["The crystal is taken as perfectly ordered, and any mixing of its elements on one kind of site, as in a solid solution, would usually lower the conductivity, and greatly if their masses differ widely.", "An element's sites are numbered in the order in which the structure lists them.", "Wavevectors q are in the reciprocal axes of the conventional cell.", "The values leave out spin–orbit coupling.", "The remaining notes are on the crystal's structure and ground state.", "In our tests on compounds of Rh, Ir, Pd, Pt or Au with oxygen or a halogen, the gap in r²SCAN was typically 30 to 50% narrower than HSE06's, which may itself be too wide."], "caution": "Some of these results are doubtful; see the notes after them.", "structure": {"cell": {"a": 20.067, "b": 5.995, "c": 7.517, "beta": 111.21}, "sites": [["Ba", "4i", 0.0942, 0, 0.4643], ["Ba", "4i", 0.1685, 0, 0.991], ["Ba", "4i", 0.3166, 0, 0.7008], ["Ba", "4i", 0.4775, 0, 0.1988], ["Pt", "2a", 0, 0, 0], ["Si", "4i", 0.3301, 0, 0.2913], ["O", "4i", 0.036, 0, 0.7694], ["O", "4i", 0.3296, 0, 0.0738], ["O", "4i", 0.4108, 0, 0.4535], ["O", "8j", 0.0782, 0.2284, 0.1362], ["O", "8j", 0.2114, 0.2764, 0.6779]], "relaxed_in": "r²SCAN", "starting_structure": "a guess, made by putting other elements into another crystal's structure, and relaxing or resizing it with learned potentials"}, "values": {"conductivity_W_per_m_K": null}, "ground_state": {"method": "r²SCAN", "program": "dft", "energy_above_hull_meV_per_atom": 0, "magnetic_order": "none"}, "notes_on_the_results": {"notes": ["The conductivity isn't settled, since the calculation gives its phonons a mean width of 14.4% of their frequencies, which is too wide for the method, whose limit is 8%. That width may be the method's error, since the crystal has stiff bonds, with phonons up to 953 cm⁻¹, and where such bonds swing, as in a molecular ion, this method can overstate four-phonon scattering. Without four-phonon scattering, whose calculated rates are unsure once they are so high, the mean width would be 5.1%. The fitted force constants give no imaginary phonon.", "The solution itself came to 0.65 W/(m K), as a mean over directions. That and the figures below may be far off, and count as no values. In our tests, crystals that were too anharmonic mostly came out at 0.4 to 0.9 times their measured conductivities, but CuI at 4 times. The force constants were fitted to the forces in 70 randomly displaced supercells, with Born charges found by perturbation theory with r²SCAN.", "By direction, the solution came to 0.59 W/(m K) along a, 0.79 along b and 0.59 along c, and its principal values are 0.56, 0.60 and 0.79. The lowest lies 32° from the normal to b and c.", "The heat capacity is 1.99 MJ/(m³ K). In displacements as large as classical thermal motion's, the cubic forces are 15% of the harmonic ones. The strongest bonds set that figure, which says little of a loosely held atom. Over all the modes, most of which carry little heat, the phonons' widths are on average 14.4% of their frequencies, and would be 5.1% without four-phonon scattering. Four-phonon collisions make 35% of the scattering of those that carry the heat.", "Half of the heat is carried by phonons below 127 cm⁻¹, and nine tenths below 506, in a spectrum that reaches 953 and whose widest gap runs from 586 to 827. Half is carried by free paths of over 1.2 nm, in modes that hold 3.4% of the heat capacity. Half is carried by phonons that are faster than 1.7 km/s, and half by those that live longer than 0.76 ps. These medians follow whichever modes still carry the heat, so more scattering can raise them.", "By frequency, in steps of 100 cm⁻¹ from zero, the shares of the heat are 45, 15, 11, 8, 10 and 10%, with 1% above 600. By branch, counted from the lowest at each wavevector, the first 6 carry 5, 19, 8, 1, 2 and 2%, and the other 69 together 62%.", "These are the 8 modes with the largest shares of the heat on this mesh of 210 wavevectors, each with its number of equivalent wavevectors, its frequency, speed and lifetime, and their joint share: branch 2 at q = (0, 1/7, 0), ×2, 21 cm⁻¹, 2.6 km/s, 9.9 ps, 4.4%; branch 3 at q = (0, 1/7, 0), ×2, 34 cm⁻¹, 4.0 km/s, 2.6 ps, 2.7%; branch 2 at q = (1/3, 0, 0), ×2, 16 cm⁻¹, 2.5 km/s, 9.5 ps, 2.6%; branch 2 at q = (0, 0, 1/5), ×2, 23 cm⁻¹, 2.4 km/s, 6.1 ps, 2.4%; branch 2 at q = (1/3, 1/7, 0), ×4, 25 cm⁻¹, 2.4 km/s, 3.4 ps, 2.0%; branch 1 at q = (1/3, 0, 0), ×2, 14 cm⁻¹, 2.4 km/s, 8.3 ps, 2.0%; branch 3 at q = (1/3, 0, −1/5), ×2, 41 cm⁻¹, 4.0 km/s, 1.5 ps, 1.8%; branch 2 at q = (0, 1/7, 1/5), ×4, 31 cm⁻¹, 2.4 km/s, 2.5 ps, 1.6%. The modes nearest Γ also stand for the longer waves that the mesh misses, so their shares, and those of the lowest frequencies, depend on the mesh. The four-phonon rates are sampled at random, so the lifetime and share of a mode that is scattered mostly that way can be far off.", "It would be 63% higher without four-phonon scattering, the same with one isotope of each element, and the same by relaxation times, which treat every collision as resisting the flow. Tunnelling between modes gives 57% of it, or 0.37 W/(m K), which is left out of the shares of the heat above. Our own correction for the longest sound waves, which phono3py's mesh samples poorly, gives 4% of the conductivity. In grains of 100 nm, whose walls scatter every phonon, it is 0.64 W/(m K), or 98% as much. That includes 0.37 W/(m K) of tunnelling, which was calculated again with the walls' scattering added to the modes' widths. Of the heat in those grains, tunnelling aside, half is carried below 136 cm⁻¹ and nine tenths below 511, and the lowest three branches carry 30%. With tunnelling, the conductivity within such a grain is 0.58 W/(m K) along a, 0.77 along b and 0.58 along c. Tunnelling isn't calculated again for the mean values without four-phonon scattering and with one isotope of each element, but is held at 0.37 W/(m K).", "By the fitted force constants, the lowest optical mode at Γ is 44 cm⁻¹, moving the atoms mostly along b, with 60% of its kinetic energy on Ba (49% on Ba1) and 38% on O (34% on O5); and the lowest mode of the waves that double the cell, at q = (0, 0, 1/2), is 11 cm⁻¹, with 92% of its kinetic energy on O (70% on O5 and 21% on O2). Under 40 cm⁻¹ the fit can be off by tens of cm⁻¹, and can hide a weak instability. A mode can be low because its atoms are heavy, so these shares needn't show which atom is held most loosely.", "At 300 K its phonons are strongly damped. Heat then also shifts their frequencies, which is left out, and can change the value by a third or more. The widths and the four-phonon share may be too high, and the conductivity too low, since the crystal has stiff bonds, with phonons up to 953 cm⁻¹, and where such bonds swing, as in a molecular ion, this method can overstate four-phonon scattering.", "Its harmonic spectrum, by frozen waves, leaves it unsettled whether any mode is imaginary. The lowest came out at 11i cm⁻¹ at q = (1, 0, 1/2).", "The remaining notes are on the crystal's structure and ground state.", "The crystal's relaxation began in space group C2 with 25 atoms in the primitive cell, and ended within 0.03 Å of the higher symmetry of space group C2/m."]}, "run_times": {"this_property": ["Drawing of randomly displaced supercells: 2 s on 4 vCPUs (AMD EPYC).", "r²SCAN single point, 74 runs: from 8 s (100 atoms, 2 k-points) to 42 s (125 atoms, 4 k-points) on 16 vCPUs, summing to 21 min.", "r²SCAN DFPT permittivity and Born charges with their ground state (25 atoms, 48 k-points, further k-points of its own for the field's response): 29 s on 16 vCPUs (AMD EPYC).", "phono3py and FourPhonon, phonon Boltzmann transport with three-phonon scattering and randomly sampled four-phonon processes, after a fit of force constants to given forces (25 atoms, 210 three-phonon q-points): 6.0 min on 16 vCPUs (Intel Xeon).", "Together these used 7.3 vCPU-hours."]}}